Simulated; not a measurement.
{"title": "Selective deposition: a molecule's loss from a full layer of aniline on bare W(110), by H₂ [hydrogen]", "notation": "A star marks what is bound to the surface. Where an atom or a bond is called the face's, it may be the layer's.", "scope": "Only a few sorts of loss were searched, and “the by-product” is whatever leaves the layer. The co-reactant has to react within the layer. Any that splits elsewhere on the metal and diffuses in is left out. No other isomer of what leaves was searched.", "series": [{"series": "Selective deposition: a molecule's loss from a layer of aniline on each surface, by H₂ [hydrogen]", "what_changes": "the surface"}, {"series": "Selective deposition: a molecule's loss from a layer of each inhibitor on bare W(110), by H₂ [hydrogen]", "what_changes": "the inhibitor"}, {"series": "Selective deposition: a molecule's loss from a layer of aniline on bare W(110), by each co-reactant", "what_changes": "the co-reactant"}], "method": {"slab": "The slab was cut from the bulk crystal, with 4 atomic layers. The lowest 2 are held at the bulk's places. Its pattern was then repeated in a wider cell. It carries a layer of C₆H₆N from aniline, held by N–W and C–W bonds (aniline → C₆H₆N* + ½ H₂), with 4 in the cell, or 2.7 per nm². Learned potentials proposed that packing, and it's full by our own criterion. For each sort of loss up to three molecules were tried, from the half that the potential finds better held (or the nearest pairs, for a disulfide), and the easiest is given. A weaker one may go sooner, and the last ones later. For this record DFT relaxed all but the 42 held atoms of the slab's 136 (W₈₄C₂₄H₂₄N₄), in a periodic cell of 12.94 by 12.94 Å at 118° (1.48 nm²) that is 27.5 Å high.", "dft": "Plane-wave PAW DFT, with a cutoff of 510 eV (around which the plane waves fade out), a 2×2 mesh of k-points shifted from Γ by 0.5 and 0.5 of a step, Gaussian smearing of 0.2 eV and a dipole correction. Each gas is one molecule in a box, at the same cutoff. Structures were converged on r²SCAN+rVV10's own forces, to 0.03 eV/Å unless a doubt says otherwise, by our optimiser, in which a learned potential only chooses the next point. Each energy is then a single point with a search for lower electronic states, magnetic ones included. The values in optB88-vdW, rev-vdW-DF2 and RPBE are such single points on r²SCAN+rVV10's structures, and not those methods' own minima or saddles. RPBE has no dispersion term, so can put a state that dispersion binds, as it does a large adsorbed molecule, far too high.", "search_for_poses": "The bound state is the lowest unreacted one that the searches for reactions met, so only places near the reacting sites were tried.", "search_for_reactions": "The sorts of reaction were chosen by rule, from the molecule's groups and the face's sites. Each was searched with the potential PET-MAD (PET-MAD-S 1.6, learned from r²SCAN without spin), with D3(BJ) added, from many docked starts at a few sites of each kind, by climbing from half-made bonds and by driving them. DFT followed the likeliest paths of the likeliest sorts, going by their tops and by how firmly their products are held. A product is its own path's, and a lower one may lie at another site. A saddle has a negative curvature in DFT, and was followed down on both sides. No barrier was searched for between the gas, the bound state and a path's own start. A lower path, or another reaction altogether, may exist.", "warnings": "The optimiser's points go through the program's interface for dynamics, which can warn of a trajectory's energy whenever the search jumps to an unrelated structure. A real change of electronic state at a given structure shows against its single point, and is then listed as a doubt.", "states": "All of these are r²SCAN+rVV10's, unless a key names another method. An atom's number is its place in the cell, and a bonded neighbour is any atom within about 1.3 times the sum of the covalent radii, which at a saddle can be a mere contact. Energies count from the surface before the step, with any arriving gas far away. An imaginary wavenumber is from DFT's curvature along a direction that the optimiser's model gave, so its size is a lower limit. Where a molecule has no bound empty level, its LUMO is a state of its box. The dipole is the whole cell's, and is positive where its positive end is on top. Lists of vibrations hold the other atoms still, and so can give a smaller imaginary one. Positions are those of the molecule and the atoms that hold it, with the vacuum along +z."}, "known_errors": ["This method's transition states missed our check against measurements: r²SCAN+rVV10 put 18 of 19, mostly of small molecules on silicon and metals, lower against the gas than experiments do, and was off by 0.38 eV on average (76% of their mean size, or 3.7 decades in a rate at 250 °C), and rev-vdW-DF2 by 0.30 eV (59%). A second check judged r²SCAN+rVV10's mean errors by pass marks that we fixed beforehand. Its measurements are mostly of small molecules, and its desorptions mostly of weakly bound ones, near 200 K. The 55 free-energy barriers to desorption from metals were 22% off, mostly too high, which passes, but is no better than guessing one value for all (rev-vdW-DF2 was 30% off, mostly too low, and misses). Without Au and Ag r²SCAN+rVV10's error is 32%, which would miss. The 31 on bare oxides and graphite were 18% off, which passes (rev-vdW-DF2 was 29% off, and misses). The 20 prefactors of desorption were 1.5 decades off, mostly too high, which only just passes, but is no better than guessing one value for all. The 16 free-energy barriers to a first reaction on metals were 26% off, mostly too low, which misses (rev-vdW-DF2 was 26% off, mostly too low, and misses). The 14 free-energy barriers to a layer's decomposition on metals were 51% off, mostly too high, which misses, and is no better than guessing one value for all (rev-vdW-DF2 was 50% off, and misses). The worst was four times too high, in a perfect layer that left its fragments no free site, and 3 more layers gave no value. The 10 chances that a precursor reacts at a collision were 4.2 decades off, too high in 8, which misses, and is no better than guessing one value for all (rev-vdW-DF2 was 4.0 decades off, too high in 8, and misses). About half of those references are our estimates from the dose that saturates a face, whereas the calculation is for its best site. The 12 chances that H₂ or CH₄ reacts at a collision with a metal were 1.6 decades off, too high in 12, which passes (rev-vdW-DF2 was 1.0 decades off, too high in 10, and passes). The 43 full layers' densities were 27% off, which misses. On metals the outcome was right for 42 of 43 molecules that react on heating, and 18 of 27 that leave whole, which misses. Another 5 of its slowest cases hadn't ended. No rate was checked for a precursor of Mo, Ru or Hf, on a native oxide, or for any precursor on a layer.", "Outside the rates, energies are electronic ones, extrapolated to no smearing, with no zero-point, thermal or entropy terms and no spin–orbit coupling. They hold for this slab and coverage, and the slab's size wasn't varied for this case.", "The layer is one small, perfect patch, and its neighbours' rearranging adds noise to every energy. A molecule beside a gap, a step or an earlier loss may go much sooner. One that has made further bonds to the face or to its neighbours, which this layer leaves out, may go much later.", "These are calculated steps on ideal slabs, and no forecast of whether or where a film grows, even where the methods agree. A rule that we built on such steps called 22 of 50 published cases of selective deposition rightly (44%), where always saying “no selectivity” gets 25."], "doubts": ["Some of these results are doubtful; see the notes after them."], "binding": {"value": {"quantity": "adsorption energy, which is negative where it binds. With its sign turned it's the barrier to desorption, if none lies in the way of adsorption"}, "held_by": "no bond or hydrogen bond, going by distances", "shortest_distances_Å": {"its H to the face's C": 2.76}, "states": {"the surface alone": {"bonded_neighbours_Å": {"C125": "N124 1.45, C126 1.45, C130 1.45, W69 2.39, W70 2.55", "C126": "H132 1.09, C125 1.45, C127 1.46, W69 2.19"}, "bader_charges_e": {"C125": 0.13, "C126": -0.21}, "work_function_eV": 3.12, "dipole_e_Å": 1.58}, "the free molecule": {"bonded_neighbours_Å": {"H137": "H138 0.74"}, "bader_charges_e": {"H137": 0.0}, "homo_lumo_gap_eV": {"r²SCAN+rVV10": 10.91}}, "the bound molecule": {"bonded_neighbours_Å": {"C125": "N124 1.45, C126 1.45, C130 1.46, W69 2.38, W70 2.55", "C126": "H132 1.09, C125 1.45, C127 1.46, W69 2.19", "H137": "H138 0.74"}, "bader_charges_e": {"C125": 0.13, "C126": -0.21, "H137": 0.01, "sum over the atoms from the gas": 0.0}, "work_function_eV": 3.14, "dipole_e_Å": 1.57}}, "vibrations": {"method": "r²SCAN+rVV10, harmonic, with imaginary wavenumbers written as negative", "moving_atoms": "H2", "zero_point_energy_less_the_reactants_eV": 0.05, "wavenumbers_per_cm": [4374, 249, 197, 175, 115, 82]}, "positions_Å": "W69 4.85 4.87 12.63; W70 4.62 7.63 12.72; N124 2.67 5.56 14.41; C125 4.05 5.98 14.58; C126 5.00 4.91 14.82; C127 6.41 5.27 14.85; C130 4.40 7.36 14.88; H132 4.64 4.05 15.37; H137 3.70 5.66 17.30; H138 3.26 5.56 17.89"}, "reactions": [{"sort": "the group's replacement by the co-reactant", "equation": "C₆H₆N* + H₂ → aniline + H*", "reacting_bonds": {"where_the_path's_search_began": "at a W atom bonded to one C, one N and ten W, for the second molecule that was tried", "bonds_to_form": ["H138–N85"], "bonds_to_break": ["H137–H138"], "pairs_that_the_search_drew_together": ["H137–W81"], "bonds_free_to_break_or_stay": ["N85–W64", "N85–W81", "C86–W80", "C86–W81", "C86–W84", "C87–W80", "C88–W80", "C89–W79", "C89–W80", "C89–W83", "C90–W83", "C90–W84", "C91–W84"]}, "outcome": "4 saddles were found on the path.", "values": [{"quantity": "barrier, from the bound molecule to the highest saddle"}, {"quantity": "energy of the highest saddle, from the reactants apart", "eV": {"rev-vdW-DF2": 0.73, "RPBE": 0.99}}, {"quantity": "largest rise to a saddle on the path itself, between the two states that give it in r²SCAN+rVV10", "definition": "The energy of saddle 4 less that of intermediate 3. It's the path's largest rise from a minimum to a later saddle.", "eV": {"r²SCAN+rVV10": 2.05, "optB88-vdW": 1.91, "rev-vdW-DF2": 1.9, "RPBE": 1.93}, "agreement": "The slab's 3 methods with dispersion span 0.15 eV, or 7% of r²SCAN+rVV10's value."}, {"quantity": "reaction energy with all the products on the surface, from the reactants apart"}, {"quantity": "reaction energy with the by-product in the gas, from the reactants apart", "eV": {"optB88-vdW": 1.74, "rev-vdW-DF2": 1.9, "RPBE": -0.16}}, {"quantity": "desorption energy of the by-product, which includes the surface's relaxation afterwards, with no barrier searched for"}], "states": [{"state": "the path's start", "is": "a minimum", "energy_eV": 0.1, "lengths_Å": {"H138–N85": 3.98, "H137–H138": 0.75, "H137–W81": 3.81, "N85–W64": 2.27, "N85–W81": 2.13, "C86–W80": 2.65, "C86–W81": 2.7, "C86–W84": 2.48, "C87–W80": 2.31, "C88–W80": 2.4, "C89–W79": 2.63, "C89–W80": 2.94, "C89–W83": 2.48, "C90–W83": 2.28, "C90–W84": 2.57, "C91–W84": 2.15}}, {"state": "saddle 1", "is": "a saddle", "lengths_Å": {"H138–N85": 2.3, "H137–H138": 0.8, "H137–W81": 2.14, "N85–W64": 2.22, "N85–W81": 2.19, "C86–W80": 2.62, "C86–W81": 2.83, "C86–W84": 2.37, "C87–W80": 2.25, "C88–W80": 2.41, "C89–W79": 2.63, "C89–W80": 3.08, "C89–W83": 2.45, "C90–W83": 2.28, "C90–W84": 2.78, "C91–W84": 2.2}, "angles_deg": {"H137–H138–N85": 126, "W64–N85–H138": 126, "W81–N85–H138": 61}, "imaginary_wavenumber_per_cm": 520, "bonded_neighbours_Å": {"W64": "N85 2.22, N124 2.32, 10 W at 2.70 to 3.27", "W79": "C89 2.63, C129 2.69, 10 W at 2.70 to 3.26", "W80": "C87 2.25, C88 2.41, C86 2.62, 10 W at 2.69 to 3.26", "W81": "H137 2.14, N85 2.19, 10 W at 2.66 to 3.40", "W83": "C90 2.28, C89 2.45, 10 W at 2.68 to 3.26", "W84": "C91 2.20, C86 2.37, 10 W at 2.65 to 3.40", "N85": "H92 1.02, C86 1.45, W81 2.19, W64 2.22", "C86": "C87 1.45, C91 1.45, N85 1.45, W84 2.37, W80 2.62", "C87": "H93 1.08, C88 1.42, C86 1.45, W80 2.25", "C88": "H94 1.08, C87 1.42, C89 1.46, W80 2.41", "C89": "H95 1.09, C88 1.46, C90 1.48, W83 2.45, W79 2.63", "C90": "H96 1.08, C89 1.48, C91 1.48, W83 2.28", "C91": "H97 1.09, C86 1.45, C90 1.48, W84 2.20", "H137": "H138 0.80, W81 2.14", "H138": "H137 0.80"}, "bader_charges_e": {"W64": 0.55, "W79": 0.3, "W80": 0.29, "W81": 0.36, "W83": 0.24, "W84": 0.31, "N85": -1.24, "C86": 0.12, "C87": -0.2, "C88": -0.19, "C89": -0.26, "C90": -0.24, "C91": -0.21, "H137": -0.06, "H138": -0.06}, "work_function_eV": 3.17, "dipole_e_Å": 1.54}, {"state": "intermediate 1", "is": "a minimum", "energy_eV": -1.16, "lengths_Å": {"H138–N85": 2.75, "H137–H138": 1.9, "H137–W81": 1.99, "N85–W64": 2.27, "N85–W81": 2.16, "C86–W80": 2.68, "C86–W81": 2.8, "C86–W84": 2.45, "C87–W80": 2.27, "C88–W80": 2.42, "C89–W79": 2.67, "C89–W80": 3.06, "C89–W83": 2.45, "C90–W83": 2.29, "C90–W84": 2.77, "C91–W84": 2.21}, "bonded_neighbours_Å": {"W64": "N85 2.27, N124 2.33, 10 W at 2.68 to 3.28", "W79": "C129 2.67, C89 2.67, 10 W at 2.72 to 3.24", "W80": "C87 2.27, C88 2.42, C86 2.68, 10 W at 2.69 to 3.22", "W81": "H138 1.94, H137 1.99, N85 2.16, 10 W at 2.68 to 3.28", "W83": "C90 2.29, C89 2.45, 10 W at 2.69 to 3.22", "W84": "C91 2.21, C86 2.45, 10 W at 2.67 to 3.28", "N85": "H92 1.02, C86 1.45, W81 2.16, W64 2.27", "C86": "C87 1.44, C91 1.44, N85 1.45, W84 2.45, W80 2.68", "C87": "H93 1.08, C88 1.42, C86 1.44, W80 2.27", "C88": "H94 1.08, C87 1.42, C89 1.46, W80 2.42", "C89": "H95 1.09, C88 1.46, C90 1.47, W83 2.45, W79 2.67", "C90": "H96 1.08, C89 1.47, C91 1.48, W83 2.29", "C91": "H97 1.09, C86 1.44, C90 1.48, W84 2.21", "H137": "W76 1.82, W81 1.99"}, "bader_charges_e": {"W64": 0.53, "W79": 0.3, "W80": 0.27, "W81": 0.59, "W83": 0.24, "W84": 0.29, "N85": -1.23, "C86": 0.17, "C87": -0.19, "C88": -0.19, "C89": -0.25, "C90": -0.23, "C91": -0.21, "H137": -0.45, "H138": -0.47}, "work_function_eV": 3.21, "dipole_e_Å": 1.51, "other_bonds_since_the_reactants": "W76–H137, W77–H138, W81–H138 and W82–H138 formed"}, {"state": "saddle 2", "is": "a saddle", "energy_eV": -1.15, "lengths_Å": {"H138–N85": 2.68, "H137–H138": 1.82, "H137–W81": 2.12, "N85–W64": 2.27, "N85–W81": 2.16, "C86–W80": 2.68, "C86–W81": 2.77, "C86–W84": 2.46, "C87–W80": 2.29, "C88–W80": 2.41, "C89–W79": 2.66, "C89–W80": 3.02, "C89–W83": 2.46, "C90–W83": 2.29, "C90–W84": 2.71, "C91–W84": 2.2}, "angles_deg": {"H137–H138–N85": 81, "W64–N85–H138": 88, "W81–N85–H138": 46}, "imaginary_wavenumber_per_cm": 193, "bonded_neighbours_Å": {"W64": "N85 2.27, N124 2.33, 10 W at 2.68 to 3.27", "W79": "C89 2.66, C129 2.66, 10 W at 2.71 to 3.24", "W80": "C87 2.29, C88 2.41, C86 2.68, 10 W at 2.68 to 3.23", "W81": "H138 1.94, H137 2.12, N85 2.16, 10 W at 2.68 to 3.28", "W83": "C90 2.29, C89 2.46, 10 W at 2.69 to 3.23", "W84": "C91 2.20, C86 2.46, 10 W at 2.66 to 3.28", "N85": "H92 1.02, C86 1.44, W81 2.16, W64 2.27", "C86": "C87 1.44, C91 1.44, N85 1.44, W84 2.46, W80 2.68", "C87": "H93 1.08, C88 1.42, C86 1.44, W80 2.29", "C88": "H94 1.08, C87 1.42, C89 1.46, W80 2.41", "C89": "H95 1.09, C88 1.46, C90 1.48, W83 2.46, W79 2.66", "C90": "H96 1.08, C89 1.48, C91 1.48, W83 2.29", "C91": "H97 1.09, C86 1.44, C90 1.48, W84 2.20", "H137": "W76 1.82, W81 2.12", "H138": "W82 1.83, W81 1.94, W77 2.13"}, "bader_charges_e": {"W64": 0.53, "W79": 0.3, "W80": 0.26, "W81": 0.56, "W83": 0.24, "W84": 0.3, "N85": -1.24, "C86": 0.17, "C87": -0.19, "C88": -0.19, "C89": -0.25, "C90": -0.25, "C91": -0.21, "H137": -0.45, "H138": -0.46}, "work_function_eV": 3.2, "dipole_e_Å": 1.51, "other_bonds_since_the_reactants": "W76–H137, W77–H138 and W82–H138 formed"}, {"state": "intermediate 2", "is": "a minimum", "energy_eV": -1.39, "lengths_Å": {"H138–N85": 2.69, "H137–H138": 2.78, "H137–W81": 3.78, "N85–W64": 2.27, "N85–W81": 2.15, "C86–W80": 2.69, "C86–W81": 2.73, "C86–W84": 2.48, "C87–W80": 2.31, "C88–W80": 2.4, "C89–W79": 2.63, "C89–W80": 2.96, "C89–W83": 2.48, "C90–W83": 2.28, "C90–W84": 2.65, "C91–W84": 2.19}, "bonded_neighbours_Å": {"W64": "N85 2.27, N124 2.33, 10 W at 2.68 to 3.27", "W79": "C89 2.63, C129 2.67, 10 W at 2.69 to 3.24", "W80": "C87 2.31, C88 2.40, 10 W at 2.67 to 3.25", "W81": "H138 1.92, N85 2.15, 10 W at 2.68 to 3.26", "W83": "C90 2.28, C89 2.48, 10 W at 2.69 to 3.25", "W84": "C91 2.19, C86 2.48, C90 2.65, 10 W at 2.66 to 3.26", "N85": "H92 1.02, C86 1.44, W81 2.15, W64 2.27", "C86": "C87 1.44, C91 1.44, N85 1.44, W84 2.48", "C87": "H93 1.08, C88 1.41, C86 1.44, W80 2.31", "C88": "H94 1.08, C87 1.41, C89 1.47, W80 2.40", "C89": "H95 1.09, C88 1.47, C90 1.49, W83 2.48, W79 2.63", "C90": "H96 1.09, C91 1.48, C89 1.49, W83 2.28, W84 2.65", "C91": "H97 1.09, C86 1.44, C90 1.48, W84 2.19", "H137": "W77 1.88, W73 2.02, W76 2.14", "H138": "W82 1.92, W81 1.92, W77 1.99"}, "bader_charges_e": {"W64": 0.54, "W79": 0.3, "W80": 0.25, "W81": 0.47, "W83": 0.23, "W84": 0.3, "N85": -1.25, "C86": 0.18, "C87": -0.18, "C88": -0.18, "C89": -0.27, "C90": -0.27, "C91": -0.22, "H137": -0.48, "H138": -0.48}, "work_function_eV": 3.19, "dipole_e_Å": 1.52, "other_bonds_since_the_reactants": "W73–H137, W76–H137, W77–H137, W77–H138, W81–H138 and W82–H138 formed"}, {"state": "saddle 3", "is": "a saddle", "energy_eV": -1.36, "lengths_Å": {"H138–N85": 2.66, "H137–H138": 2.78, "H137–W81": 3.79, "N85–W64": 2.23, "N85–W81": 2.16, "C86–W80": 2.76, "C86–W81": 2.66, "C86–W84": 2.54, "C87–W80": 2.37, "C88–W80": 2.35, "C89–W79": 2.66, "C89–W80": 2.75, "C89–W83": 2.55, "C90–W83": 2.3, "C90–W84": 2.54, "C91–W84": 2.17}, "angles_deg": {"H137–H138–N85": 125, "W64–N85–H138": 93, "W81–N85–H138": 46}, "imaginary_wavenumber_per_cm": 59, "bonded_neighbours_Å": {"W64": "N85 2.23, N124 2.33, 10 W at 2.69 to 3.27", "W79": "C129 2.66, C89 2.66, 10 W at 2.70 to 3.23", "W80": "C88 2.35, C87 2.37, 10 W at 2.69 to 3.27", "W81": "H138 1.93, N85 2.16, C86 2.66, 10 W at 2.68 to 3.26", "W83": "C90 2.30, C89 2.55, 10 W at 2.69 to 3.27", "W84": "C91 2.17, C90 2.54, C86 2.54, 10 W at 2.65 to 3.26", "N85": "H92 1.02, C86 1.43, W81 2.16, W64 2.23", "C86": "N85 1.43, C87 1.44, C91 1.44, W84 2.54, W81 2.66", "C87": "H93 1.08, C88 1.41, C86 1.44, W80 2.37", "C88": "H94 1.08, C87 1.41, C89 1.46, W80 2.35", "C89": "H95 1.09, C88 1.46, C90 1.50, W83 2.55, W79 2.66", "C90": "H96 1.09, C91 1.48, C89 1.50, W83 2.30, W84 2.54", "C91": "H97 1.09, C86 1.44, C90 1.48, W84 2.17", "H137": "W77 1.88, W73 2.01, W76 2.15", "H138": "W82 1.92, W81 1.93, W77 1.97"}, "bader_charges_e": {"W64": 0.55, "W79": 0.27, "W80": 0.25, "W81": 0.46, "W83": 0.2, "W84": 0.31, "N85": -1.25, "C86": 0.21, "C87": -0.17, "C88": -0.17, "C89": -0.29, "C90": -0.3, "C91": -0.22, "H137": -0.48, "H138": -0.48}, "work_function_eV": 3.17, "dipole_e_Å": 1.54, "other_bonds_since_the_reactants": "W73–H137, W76–H137, W77–H137, W77–H138 and W82–H138 formed"}, {"state": "intermediate 3", "is": "a minimum", "energy_eV": -1.43, "lengths_Å": {"H138–N85": 2.65, "H137–H138": 2.76, "H137–W81": 3.81, "N85–W64": 2.19, "N85–W81": 2.18, "C86–W80": 2.83, "C86–W81": 2.56, "C86–W84": 2.66, "C87–W80": 2.44, "C88–W80": 2.26, "C89–W79": 2.64, "C89–W80": 2.35, "C89–W83": 2.75, "C90–W83": 2.35, "C90–W84": 2.45, "C91–W84": 2.16}, "bonded_neighbours_Å": {"W64": "N85 2.19, N124 2.31, 10 W at 2.68 to 3.27", "W79": "C89 2.64, C129 2.67, 10 W at 2.67 to 3.24", "W80": "C88 2.26, C89 2.35, C87 2.44, 10 W at 2.63 to 3.32", "W81": "H138 1.94, N85 2.18, C86 2.56, 10 W at 2.67 to 3.27", "W83": "C90 2.35, 10 W at 2.66 to 3.32", "W84": "C91 2.16, C90 2.45, C86 2.66, 10 W at 2.65 to 3.23", "N85": "H92 1.02, C86 1.41, W81 2.18, W64 2.19", "C86": "N85 1.41, C87 1.43, C91 1.44, W81 2.56, W84 2.66", "C87": "H93 1.09, C88 1.41, C86 1.43, W80 2.44", "C88": "H94 1.08, C87 1.41, C89 1.46, W80 2.26", "C89": "H95 1.09, C88 1.46, C90 1.51, W80 2.35, W79 2.64", "C90": "H96 1.09, C91 1.48, C89 1.51, W83 2.35, W84 2.45", "C91": "H97 1.09, C86 1.44, C90 1.48, W84 2.16", "H137": "W77 1.88, W73 2.01, W76 2.16", "H138": "W82 1.93, W81 1.94, W77 1.97"}, "bader_charges_e": {"W64": 0.58, "W79": 0.25, "W80": 0.34, "W83": 0.16, "W84": 0.32, "N85": -1.27, "C86": 0.25, "C87": -0.18, "C88": -0.18, "C89": -0.33, "C90": -0.33, "C91": -0.22, "H137": -0.48, "H138": -0.48}, "work_function_eV": 3.15, "dipole_e_Å": 1.56, "other_bonds_since_the_reactants": "W73–H137, W76–H137, W77–H137, W77–H138, W81–H138 and W82–H138 formed"}, {"state": "saddle 4", "is": "a saddle", "energy_eV": 0.61, "lengths_Å": {"H138–N85": 1.27, "H137–H138": 2.9, "H137–W81": 3.0, "N85–W64": 2.3, "N85–W81": 2.36, "C86–W80": 2.84, "C86–W81": 2.61, "C86–W84": 2.68, "C87–W80": 2.46, "C88–W80": 2.27, "C89–W79": 2.66, "C89–W80": 2.35, "C89–W83": 2.75, "C90–W83": 2.35, "C90–W84": 2.43, "C91–W84": 2.15}, "angles_deg": {"H137–H138–N85": 135, "W64–N85–H138": 94, "W81–N85–H138": 53}, "imaginary_wavenumber_per_cm": 1197, "bonded_neighbours_Å": {"W64": "N85 2.30, N124 2.31, 10 W at 2.67 to 3.29", "W79": "C129 2.65, C89 2.66, 10 W at 2.67 to 3.26", "W80": "C88 2.27, C89 2.35, C87 2.46, 10 W at 2.61 to 3.31", "W81": "H138 1.89, N85 2.36, C86 2.61, 10 W at 2.64 to 3.24", "W83": "C90 2.35, 10 W at 2.67 to 3.31", "W84": "C91 2.15, C90 2.43, C86 2.68, 10 W at 2.63 to 3.24", "N85": "H92 1.03, H138 1.27, C86 1.44, W64 2.30, W81 2.36", "C86": "C87 1.43, C91 1.45, N85 1.44, W81 2.61, W84 2.68", "C87": "H93 1.08, C88 1.41, C86 1.43, W80 2.46", "C88": "H94 1.08, C87 1.41, C89 1.45, W80 2.27", "C89": "H95 1.09, C88 1.45, C90 1.51, W80 2.35, W79 2.66", "C90": "H96 1.09, C91 1.48, C89 1.51, W83 2.35, W84 2.43", "C91": "H97 1.09, C86 1.45, C90 1.48, W84 2.15", "H137": "W76 1.88, W77 1.90", "H138": "N85 1.27, W81 1.89"}, "bader_charges_e": {"W64": 0.49, "W79": 0.24, "W80": 0.32, "W81": 0.14, "W83": 0.16, "W84": 0.33, "N85": -1.17, "C86": 0.18, "C87": -0.16, "C88": -0.18, "C89": -0.32, "C90": -0.34, "C91": -0.22, "H137": -0.47, "H138": 0.12}, "work_function_eV": 3.06, "dipole_e_Å": 1.63, "other_bonds_since_the_reactants": "W76–H137 and W77–H137 formed"}, {"state": "the path's end", "is": "a minimum", "lengths_Å": {"H138–N85": 1.02, "H137–H138": 4.2, "H137–W81": 2.89, "N85–W64": 2.27, "N85–W81": 3.24, "C86–W80": 3.26, "C86–W81": 3.03, "C86–W84": 2.46, "C87–W80": 2.4, "C88–W80": 2.17, "C89–W79": 2.8, "C89–W80": 2.41, "C89–W83": 2.78, "C90–W83": 2.32, "C90–W84": 2.47, "C91–W84": 2.25}, "bonded_neighbours_Å": {"W64": "N85 2.27, N124 2.36, 10 W at 2.69 to 3.31", "W79": "C129 2.59, 10 W at 2.68 to 3.26", "W80": "C88 2.17, C87 2.40, C89 2.41, 10 W at 2.63 to 3.30", "W81": "C87 2.49, 10 W at 2.61 to 3.28", "W83": "C90 2.32, 10 W at 2.67 to 3.30", "W84": "C91 2.25, C86 2.46, C90 2.47, 10 W at 2.62 to 3.28", "N85": "H92 1.02, H138 1.02, C86 1.42, W64 2.27", "C86": "C91 1.39, C87 1.46, N85 1.42, W84 2.46", "C87": "H93 1.10, C86 1.46, C88 1.47, W80 2.40, W81 2.49", "C88": "H94 1.08, C89 1.45, C87 1.47, W80 2.17", "C89": "H95 1.09, C88 1.45, C90 1.49, W80 2.41", "C90": "H96 1.10, C91 1.46, C89 1.49, W83 2.32, W84 2.47", "C91": "H97 1.08, C86 1.39, C90 1.46, W84 2.25", "H137": "W76 1.87, W77 1.90", "H138": "N85 1.02"}, "bader_charges_e": {"W64": 0.46, "W79": 0.23, "W80": 0.35, "W81": 0.15, "W83": 0.15, "W84": 0.26, "N85": -1.16, "C86": 0.21, "C87": -0.29, "C88": -0.21, "C89": -0.26, "C90": -0.32, "C91": -0.17, "H137": -0.47}, "work_function_eV": 2.98, "dipole_e_Å": 1.69, "other_bonds_since_the_reactants": "W76–H137 and W77–H137 formed"}, {"state": "the surface after the step", "is": "a minimum", "lengths_Å": {"H137–W81": 2.02}, "bonded_neighbours_Å": {"W64": "N124 2.38, 10 W at 2.69 to 3.19", "W79": "C129 2.61, 10 W at 2.68 to 3.23", "W80": "10 W at 2.67 to 3.14", "W81": "H137 2.02, 10 W at 2.68 to 3.22", "W83": "10 W at 2.66 to 3.15", "W84": "10 W at 2.65 to 3.21", "H137": "W76 1.88, W81 2.02, W77 2.08"}, "bader_charges_e": {"W64": 0.19, "W79": 0.11, "W80": -0.07, "W81": 0.07, "W83": -0.09, "W84": -0.09, "H137": -0.49}, "work_function_eV": 3.46, "dipole_e_Å": 1.3, "other_bonds_since_the_reactants": "W76–H137 and W77–H137 formed"}, {"state": "the leaving gas", "is": "a molecule of C₆H₇N", "lengths_Å": {"H138–N85": 1.01}, "bonded_neighbours_Å": {"N85": "H138 1.01, H92 1.01, C86 1.39", "C86": "N85 1.39, C91 1.40, C87 1.40", "C87": "H93 1.08, C88 1.39, C86 1.40", "C88": "H94 1.08, C87 1.39, C89 1.39", "C89": "H95 1.08, C90 1.39, C88 1.39", "C90": "H96 1.08, C91 1.39, C89 1.39", "C91": "H97 1.08, C90 1.39, C86 1.40", "H138": "N85 1.01"}, "bader_charges_e": {"N85": -1.15, "C87": -0.02, "C88": -0.01, "C89": -0.02, "C90": -0.01, "C91": -0.02, "H138": 0.39}, "homo_lumo_gap_eV": {"r²SCAN+rVV10": 4.29}}], "vibrations_at_its_top": {"method": "r²SCAN+rVV10, harmonic, with imaginary wavenumbers written as negative", "moving_atoms": "C6H8NW", "zero_point_energy_less_the_reactants_eV": 0.07, "wavenumbers_per_cm": [3357, 3294, 3176, 3155, 3144, 3103, 3098, 1421, 1404, 1357, 1342, 1290, 1247, 1230, 1164, 1122, 1112, 975, 948, 896, 893, 835, 816, 773, 757, 739, 727, 689, 607, 580, 547, 533, 527, 500, 494, 467, 438, 340, 302, 272, 266, 197, 166, 142, 131, 122, 108, -528]}, "positions_Å": {"saddle 1": "W64 2.28 3.84 12.84; W79 0.17 -2.69 12.79; W80 -0.06 0.08 12.70; W81 -0.24 2.86 12.77; W83 2.68 -1.70 12.71; W84 2.64 1.06 12.67; N85 1.18 2.75 14.42; C86 1.27 1.31 14.59; C87 0.08 0.54 14.89; C88 0.15 -0.88 14.90; C89 1.43 -1.59 14.82; C90 2.65 -0.75 14.79; C91 2.57 0.72 14.84; H92 0.99 3.24 15.30; H93 -0.78 1.02 15.33; H94 -0.69 -1.36 15.38; H95 1.53 -2.49 15.41; H96 3.48 -1.20 15.33; H97 3.26 1.28 15.47; H137 -1.67 2.93 14.37; H138 -1.06 2.92 14.90", "the surface after the step": "W64 2.30 3.86 12.74; W76 -2.66 1.68 12.66; W77 -2.95 4.38 12.70; W79 0.15 -2.73 12.70; W80 -0.01 -0.01 12.64; W81 -0.16 2.77 12.66; W83 2.66 -1.66 12.64; W84 2.52 1.14 12.63; H137 -1.85 2.96 13.76"}}], "notes_on_the_results": {"doubts": ["The layer is crowded, in that its weakest molecule gains 1.6 eV less than a lone one in r²SCAN+rVV10. Any one molecule's loss can relieve that, so a fast loss may only thin the layer."]}, "run_times": ["r²SCAN+rVV10 relaxation, with the learned potential PET-MAD choosing the steps, 6 runs (124 to 138 atoms): 159 to 996 s each on 16 vCPUs (AMD EPYC, Intel Xeon).", "r²SCAN+rVV10 single point, with a search for lower electronic states, 15 runs (124 to 138 atoms): 823 to 4,095 s each on 16 vCPUs (AMD EPYC, Intel Xeon).", "r²SCAN+rVV10 relaxation of a molecule in the DFT code, with the learned potential PET-MAD choosing the steps, 2 runs (2 to 14 atoms): 15 to 25 s each on 8 vCPUs (AMD EPYC).", "r²SCAN+rVV10 single point of a molecule in the DFT code, with a search for lower electronic states, 2 runs (2 to 14 atoms): 15 to 42 s each on 8 vCPUs (AMD EPYC).", "search for the step's paths with the learned potential PET-MAD and D3(BJ) (138 atoms): 3,956 s on 32 vCPUs (Intel Xeon).", "r²SCAN+rVV10 search for saddles and their ends in the DFT code, with the learned potential PET-MAD choosing the steps, 3 runs (138 atoms): 4,161 to 11,621 s each on 16 vCPUs (AMD EPYC, Intel Xeon).", "anneals by molecular dynamics, and relaxations with a learned potential, and not DFT (124 atoms): 16 s on one shared H100.", "rev-vdW-DF2 single point of a molecule in the DFT code, with a search for lower electronic states, 2 runs (2 to 14 atoms): 9 to 19 s each on 8 vCPUs (AMD EPYC).", "optB88-vdW single point of a molecule in the DFT code, with a search for lower electronic states, 2 runs (2 to 14 atoms): 10 to 21 s each on 8 vCPUs (AMD EPYC).", "RPBE single point of a molecule in the DFT code, with a search for lower electronic states, 2 runs (2 to 14 atoms): 5 to 11 s each on 8 vCPUs (AMD EPYC).", "rev-vdW-DF2 single point, with a search for lower electronic states (136 atoms): 470 s on 16 vCPUs (AMD EPYC).", "optB88-vdW single point, with a search for lower electronic states (136 atoms): 496 s on 16 vCPUs (AMD EPYC).", "RPBE single point, with a search for lower electronic states (136 atoms): 434 s on 16 vCPUs (AMD EPYC).", "rev-vdW-DF2 single points on 10 structures in the DFT code, with a search for lower electronic states (138 atoms): 4,220 s on 16 vCPUs (AMD EPYC).", "optB88-vdW single points on 10 structures in the DFT code, with a search for lower electronic states (138 atoms): 13,660 s on 16 vCPUs (Intel Xeon).", "RPBE single points on 10 structures in the DFT code, with a search for lower electronic states (138 atoms): 4,705 s on 16 vCPUs (AMD EPYC).", "r²SCAN+rVV10 force constants by finite differences in the DFT code, 8 runs (124 to 138 atoms): 723 to 8,474 s each on 16 vCPUs (AMD EPYC, Intel Xeon).", "r²SCAN+rVV10 force constants by finite differences in the DFT code, 2 runs (2 to 14 atoms): 29 to 357 s each on 8 vCPUs (AMD EPYC)."]}